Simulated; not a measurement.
{"formula": "NaNF", "space_group": "P2_1/c", "property": "effective masses", "method": {"name": "r²SCAN without spin–orbit coupling or phonons, as the bare bands' conductivity masses, averaged over each edge's carriers at 300 K", "program": "The DFT code and BoltzTraP2 26.3.1"}, "notes": ["A carrier's mass is the harmonic mean over directions.", "The distance to the next band is the least at one k-point, among the states within 0.1 eV of the edge.", "Values are capped at 50 mₑ. A heavier mass is only rough, and the interpolation's noise can make it far too light.", "The remaining notes are on the crystal's structure and ground state.", "The gap in r²SCAN is typically 20 to 30% too narrow, by our tests."], "caution": "Some of these results are doubtful; see the notes after them.", "values": {"electron_mass_mₑ": 3.5, "electron_masses_by_direction_mₑ": {"along c": 1.7, "along b": 4.0, "normal to the bc plane": "over 50"}, "electron_density_of_states_mass_mₑ": 5.3, "effective_density_of_conduction_states_at_300_K_per_cm3": 3e+20, "conduction_bottom_at": "Γ", "distance_to_the_next_conduction_band_eV": 0.41, "hole_mass_mₑ": 5.3, "hole_masses_by_direction_mₑ": {"along c": 2.1, "along b": 10, "normal to the bc plane": "over 50"}, "hole_density_of_states_mass_mₑ": 9.1, "effective_density_of_valence_states_at_300_K_per_cm3": 6.9e+20, "valence_top_at": "Γ", "distance_to_the_next_valence_band_eV": 0.01}, "structure": {"cell": {"a": 8.569, "b": 3.234, "c": 6.359, "beta": 96.13}, "sites": [["Na", "4e", 0.1335, 0.2501, 0.394], ["N", "4e", 0.4425, 0.0649, 0.4727], ["F", "4e", 0.1366, 0.7495, 0.6448]], "relaxed_in": "r²SCAN", "starting_structure": "a calculated one from the Alexandria database"}, "ground_state": {"method": "r²SCAN", "program": "dft", "energy_above_hull_meV_per_atom": 63, "magnetic_order": "none"}, "notes_on_the_results": {"notes": ["Electrons, whose edge lies at Γ: 1.66 mₑ along c, 4.05 along b and 730 normal to the bc plane, with a harmonic mean of 3.53. Their density-of-states mass, with all bands and valleys, is 5.27 mₑ. At the edge's own wavevector, the next band lies 0.48 eV higher. Among the states within 0.1 eV of the edge, that vertical distance falls to about 0.41 eV.", "Holes, whose edge lies at Γ: 2.13 mₑ along c, 10.5 along b and over 760 normal to the bc plane, with a harmonic mean of 5.31. Their density-of-states mass, with all bands and valleys, is 9.12 mₑ. At the edge's own wavevector, the next band lies 0.06 eV lower. Among the states within 0.1 eV of the edge, that vertical distance falls to about 0.01 eV."], "on_the_method": {"known_error": "We have no test on bands as narrow as its electrons' and holes', whose masses depend strongly on the functional, and whose real carriers often hop as small polarons."}}, "run_times": {"this_property": ["r²SCAN single point with band energies (12 atoms, 60 k-points, bands at 88 k-points): 15 s on 4 vCPUs (Intel Xeon).", "r²SCAN single point with band energies, 4 runs (12 atoms, 60 k-points): from 7 s (bands at 285 k-points) to 12 s (bands at 320 k-points) on 16 vCPUs (Intel Xeon), summing to 36 s.", "BoltzTraP2, band interpolation and Boltzmann transport (12 atoms, 11 bands, 623 irreducible k-points): 9 s on 4 vCPUs (Intel Xeon).", "Together these used 11 vCPU-minutes."]}}